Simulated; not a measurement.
{"fragment": "H", "formula": "H", "covered_by": "F*, 24 in the cell, or 15.7 a nm²", "face": "TaSi₂(10-12)", "about": "Part of a network of reactions for the thermal atomic layer deposition of TaSi2 on itself. The slab was cut from the crystal at rev-vdW-DF2's lattice (a = 4.800, c = 6.586 Å), and is 7.6 Å thick, with its lowest 52% of atoms held and Si outermost. In rev-vdW-DF2 it had the lowest surface energy of 24 endings of 6 low-index faces that aren't polar, each in its smallest cell, at chemical potentials midway between those of the film's equilibria with its two neighbouring solids. In rev-vdW-DF2's tests of this slab with Cl, CO and an adatom, a finer k-mesh than the energies' moved an energy of adsorption by up to 0.009 eV (0.6%), a wider cell (where the site was the same) by 0.01 eV (0.7%), and more held layers by 0.06 eV (3.8%), where the percentages are of those energies' mean size.", "method": "Plane-wave PAW DFT in our DFT code. rev-vdW-DF2 made the structures and vibrations, from starts that learned potentials proposed, and r²SCAN+rVV10, optB88-vdW and RPBE are single points on those structures. optB88-vdW is close kin to rev-vdW-DF2, so their agreement shows little. RPBE has no dispersion, so it binds large fragments too weakly, to the slab and to each other. A star marks what is adsorbed. Energies are electronic, with no zero-point energy unless they say so. PET-MAD ran with D3 dispersion. The slab is Ta27Si60, with its lowest 45 atoms held, in a cell of 1.53 nm² by 22.5 Å, with a dipole correction. Its k-mesh is 2×2 shifted for structures and 3×3 shifted for energies, which are extrapolated from a Gaussian smearing of 0.2 eV. Each energy had a search for lower electronic states. rev-vdW-DF2's also tested for a magnet, and the other methods have spin only where it found one. In a bond or a structure the slab's atoms are marked (s) and the layer's (l), and z is from the slab's highest atom under the layer alone. Atoms count as bonded within 1.22 times the sum of their covalent radii plus 0.1 Å, and hollows of different stacking aren't told apart. Wavenumbers are with the slab held still, so by the reduced mass the stretch of a bond to one of its atoms is too low, by up to about half where that atom is much the lighter. The layer is held still too, so the stretch of a heavy atom's bond to one of its light atoms can be several times too low. The layer's copies are spectators, and whatever the equation names is added to them. Every structure has that same count, which stay whole on the slab but are arranged anew, and its energy is taken against the layer alone, as its own search arranged it, which needn't be the lowest way. What is added can squeeze the spectators into the rest of a small cell, which can cost more than on a wide face at this coverage. Only a metal atom that is added, bare or in a complex, may bond to spectators, and not if one of its ligands is their like. Any other bond to one counts as another species, and so as another step. Whether such a layer would form, or last at a process's temperature, isn't tested here.", "the_layer_alone_in_rev-vdW-DF2": {"copies_by_their_bonds": {"F to 1 Si": 12, "F to 1 Si and 1 Ta": 11, "F to 2 Si": 1}, "it_rebuilds_the_face": "It moves atoms of the slab by up to about 1.8 Å."}, "known_errors": ["Against 9 binding energies of H, O and small molecules on Ru, Rh and Ir, derived from measurements, the mean absolute error was 0.33 eV (29% of the mean size) in rev-vdW-DF2, 0.49 (43%) in r²SCAN+rVV10, 0.33 (29%) in optB88-vdW and 0.29 (25%) in RPBE. In rev-vdW-DF2, all of them were too strong. RPBE's error is mostly that of NH₃ and two alkanes, which it binds too weakly or not at all. In rev-vdW-DF2, 7 differences between them of over 0.2 eV (0.61 on average) were 25% off, and 100% had the right sign. So rev-vdW-DF2 missed our pass mark (0.2 eV and 25%, with differences under 50% off and 85% right in sign). Trends between faces are barely tested. No measured case had a halogen, a precursor or a large ligand, or was on Mo or a compound.", "That check is of clean faces. Among spectators only two values were checked, water's binding among O on Ru and CO's barrier to burning among O on Rh (with 0.44 of a layer, against the measured 0.5), and the mean absolute error was 0.18 eV (20% of the mean size) in rev-vdW-DF2, 0.33 (37%) in r²SCAN+rVV10, 0.18 (21%) in optB88-vdW and 0.27 (30%) in RPBE. These are too few for a pass.", "A lower arrangement may exist. A fragment that is no step's reactant has seldom had such a start.", "Of 161 random states and tops on covered faces, a search twice as long from another seed found one lower by over 0.1 eV for 29 (18%), by 1.12 eV at most, and only a higher one for 25. It found one for 1 of the 2 that had none.", "In 14 random cases with no spin in the narrower cells, VASP's r²SCAN+rVV10 gave the saddles' heights over their two ends within 0.008 eV of this program's on average (1.0% of their mean size), and 0.04 eV at worst."], "search": "The learned potential PET-MAD relaxed 118 starts, and then 64 changes to the lowest. Some were set aside, as one of the slab's atoms left its site (7 starts); it bonded to a spectator (2 starts); a spectator rose out of contact with the slab (1 start). Another learned potential relaxed the lowest again. DFT relaxed 5 of the proposed structures.", "reaction": "0.5 H2(g) → H*", "its_energy_eV": {"covered": {"optB88-vdW": -0.18, "RPBE": 0.0, "signs": "too near zero to tell"}, "clean": {"rev-vdW-DF2": -0.36, "r²SCAN+rVV10": -0.46, "optB88-vdW": -0.33, "RPBE": -0.22}}, "rise_from_the_clean_face_eV": {"rev-vdW-DF2": 0.19, "r²SCAN+rVV10": 0.29, "optB88-vdW": 0.14, "RPBE": 0.22, "range": "0.15 eV, 71% of their mean size (0.15 eV without RPBE)", "signs": "agree"}, "in_rev-vdW-DF2": {"bonded": "H to 1 Si and 1 Ta", "bonded_on_the_clean_face": "H to 1 Si and 1 Ta", "bonds_to_the_slab_Å": {"H1–Si(s)": [1.69], "H1–Ta(s)": [1.87]}, "bader_charge_e": -0.53, "work_function_eV": {"the_layer_alone": 6.25, "with_it": 6.29}, "wavenumbers_cm-1": "792 1142 1526", "to_the_nearest_spectators_Å": ["H1–F(l) 2.27", "H1–F(l) 2.31", "H1–F(l) 2.41"], "structure_Å": "H1 0.00 0.00 -0.88; Ta(s) 1.27 -0.06 -2.25; Si(s) -0.91 -1.36 -1.29; F(l) -0.93 -1.70 0.31; F(l) -0.98 2.08 -0.66; F(l) 2.22 -0.76 -0.35"}, "notes_on_the_results": {"doubts": ["H*, with the layer, moves an atom of the slab by about 1.8 Å, so it doesn't simply lie on the face as that was cut."]}, "run_times": ["a search for a fragment's layers with the learned potential PET-MAD (123 atoms): 4,101 s on 16 vCPUs (AMD EPYC).", "anneals by molecular dynamics, and relaxations with a learned potential, and not DFT (111 atoms): 147 s on one shared H100.", "relaxations with a learned potential, and not DFT, 2 runs (111 to 112 atoms): 2 s each on one shared H100.", "rev-vdW-DF2 relaxation of a slab in our DFT code, 10 runs (111 to 112 atoms): 88 to 558 s each on 16 vCPUs (AMD EPYC, Intel Xeon).", "rev-vdW-DF2 single point on a slab in our DFT code, with a search for lower electronic states, 5 runs (111 to 112 atoms): 29 to 802 s each on 16 vCPUs (AMD EPYC, Intel Xeon).", "a search for a fragment's poses with the learned potential PET-MAD (88 atoms): 62 s on 16 vCPUs (AMD EPYC).", "a search for a fragment's poses among spectators with the learned potential PET-MAD (112 atoms): 873 s on 16 vCPUs (AMD EPYC).", "r²SCAN+rVV10 single point on a slab in our DFT code, with a search for lower electronic states, 3 runs (111 to 112 atoms): 179 to 291 s each on 16 vCPUs (AMD EPYC, Intel Xeon).", "optB88-vdW single point on a slab in our DFT code, with a search for lower electronic states, 3 runs (111 to 112 atoms): 57 to 163 s each on 16 vCPUs (AMD EPYC, Intel Xeon).", "RPBE single point on a slab in our DFT code, with a search for lower electronic states, 3 runs (111 to 112 atoms): 47 to 69 s each on 16 vCPUs (AMD EPYC).", "rev-vdW-DF2 force constants of an adsorbate by finite differences in our DFT code (112 atoms): 137 s on 16 vCPUs (AMD EPYC)."]}